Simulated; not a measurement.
{"formula": "CsNa2BSeS2", "space_group": "Pmmn", "property": "effective masses", "method": {"name": "r²SCAN+rVV10 without spin–orbit coupling or phonons, as the bare bands' conductivity masses, averaged over each edge's carriers at 300 K", "program": "The DFT code and BoltzTraP2 26.3.1", "known_error": "In our tests against HSE06 with spin–orbit coupling, r²SCAN's mean masses were 8% off for the electrons of 12 semiconductors and 13% off for the holes of nine, which were mostly too light."}, "notes": ["A carrier's mass is the harmonic mean over directions.", "The distance to the next band is the least at one k-point, among the states within 0.1 eV of the edge.", "Coordinates of k are in the reciprocal axes of the conventional cell.", "The remaining notes are on the crystal's structure and ground state.", "The gap in r²SCAN+rVV10 is typically 20 to 30% too narrow, by our tests."], "caution": "Some of these results are doubtful; see the notes after them.", "values": {"electron_mass_mₑ": 1.8, "electron_masses_by_direction_mₑ": {"along a": 0.88, "along c": 2.9, "along b": 6.0}, "electron_density_of_states_mass_mₑ": 3.0, "effective_density_of_conduction_states_at_300_K_per_cm3": 1.3e+20, "conduction_bottom_at": "Γ", "distance_to_the_next_conduction_band_eV": 0.0, "hole_mass_mₑ": 1.4, "hole_masses_by_direction_mₑ": {"along a": 0.74, "along c": 1.3, "along b": 34}, "hole_density_of_states_mass_mₑ": 2.8, "effective_density_of_valence_states_at_300_K_per_cm3": 1.2e+20, "valence_top_at": "zone-boundary point k = (0, 0, 0.5)", "distance_to_the_next_valence_band_eV": 0.0}, "structure": {"origin_choice": 2, "cell": {"a": 7.079, "b": 7.357, "c": 6.903}, "sites": [["Cs", "2a", 0.25, 0.25, 0.1133], ["Na", "4e", 0.25, 0.5218, 0.6284], ["B", "2b", 0.25, 0.75, 0.2468], ["Se", "2b", 0.25, 0.75, 0.9622], ["S", "4f", 0.5277, 0.25, 0.6192]], "relaxed_in": "r²SCAN+rVV10", "starting_structure": "a calculated one from the Open Quantum Materials Database"}, "ground_state": {"method": "r²SCAN+rVV10", "program": "dft", "energy_above_hull_meV_per_atom": 8, "magnetic_order": "none"}, "notes_on_the_results": {"notes": ["HSE06 puts the conduction bottom near k = (0, 0.13, 0), so the electrons' masses may differ from these."]}, "run_times": {"this_property": ["r²SCAN+rVV10 single point with band energies, 5 runs (14 atoms, 36 k-points): from 6 s (bands at 36 k-points) to 24 s (bands at 320 k-points) on 16 vCPUs (Intel Xeon), summing to 84 s.", "r²SCAN+rVV10 single point with band energies (14 atoms, 36 k-points, bands at 1 k-point): 7 s on 4 vCPUs (Intel Xeon).", "BoltzTraP2, band interpolation and Boltzmann transport (14 atoms, 4 bands, 458 irreducible k-points): 6 s on 4 vCPUs (Intel Xeon).", "Together these used 23 vCPU-minutes."]}}